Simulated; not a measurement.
{"material": "TiN(001) on In₂O₃(0001) (corundum structure)", "family": "metal films on oxides and halides", "design": {"metal": "TiN(001)", "substrate": "rh-In2O3(0001)"}, "interface": "TiN(001) on In₂O₃(0001) (corundum structure)", "metal_structure": "rock salt", "model": "A clean film on a clean face, at 0 K. It is strained to a common cell with at least six of its atoms to a layer, and never to a smaller one or a multiple of that, even where the two lattices match, so it usually meets the face at many different sites. The work of adhesion is the work to part them, or twice the metal's surface energy if that is less. The contact angle follows from it by the Young–Dupré equation.", "method": "r²SCAN+rVV10 with PAW at 450 eV, in the DFT code. The learned potential PET-MAD searched for the face's reconstruction and the film's placing, and DFT relaxed the lowest that it found, with the ceramic's lower half held and the film's outer layers rigid. There is no dipole correction. Each material's crystal and surface energy, and an insulator's band edges, were calculated once beforehand, and aren't among this design's timed runs.", "check_against_measurements": {"summary": "The work of adhesion was compared with published wetting, mostly read at second hand (Harding 1970, Ogino 1973, Li 1992, Gladkikh 2015, and others). Nearly all is of liquid drops, whose works were divided by 0.78, the median ratio of the liquids' measured tensions to the calculated surface energies. On 46 pairs, changes were 0.73 J/m² off, against 0.84 for predicting none, but changes of substrate alone were no better than predicting none, and Fe, Co and Ni on silica came out about 1 J/m² too low. So the least change is supported only for a change of metal. A single contact angle, fitted to all pairs, does better, at 0.60. Pairs that reacted in the laboratory were left out, though some are allowed here, such as Ti on MgO. The angle was not scored, and the height and the barrier are unchecked. Three pairs that were found later, on Y₂O₃ and BaTiO₃, were missed by 0.4 to 0.6 J/m², and leave those figures nearly as they are. Only 16 of the listed crystals were compared, so the rest are unchecked, as are films of Sb, Bi and compounds.", "properties": {"work of adhesion": {"bar": "missed, with an error in a change of 0.73 J/m² where at most 0.45 was allowed, and 73% of signs right where 80% were needed", "least_change_taken_as_resolved": "0.8 J/m²"}}, "failed": {"a work of adhesion's change between two substrates": "an error in a change of 0.68 J/m², against a bar of 0.45 and 0.60 for predicting no change"}}, "warnings": ["A barrier below about 1 eV may be no barrier at all, since r²SCAN's Fermi level stops near its own conduction edge, which lies up to 0.8 eV below HSE06's.", "The film is perfectly ordered, and none of its elements is let gather at a face. Its contact angle is only formal."], "caution": "Some of these results are doubtful; see the notes after them.", "work_of_adhesion_J_per_m2": 1.31, "work_to_part_J_per_m2": 1.31, "work_to_part_before_sides_relax_J_per_m2": 2.34, "work_to_part_by_PET_MAD_J_per_m2": 0.87, "given_back_as_sides_relax_J_per_m2": {"film": 0.36, "ceramic": 0.67}, "contact_angle_degrees": 105, "metal_surface_energy_J_per_m2": 1.78, "ceramic_surface_energy_mean_of_both_faces_J_per_m2": 1.58, "first_layer_above_highest_ceramic_atom_angstrom": 2.14, "first_layer_to_nearest_ceramic_atom": {"N–In": {"least_angstrom": 2.32, "mean_angstrom": 3.17, "film_atoms": 15, "film_atoms_near_the_least": 4, "near_means_within_angstrom": 0.35}, "N–O": {"least_angstrom": 2.69, "mean_angstrom": 2.8, "film_atoms": 15, "film_atoms_near_the_least": 15, "near_means_within_angstrom": 0.35}, "Ti–In": {"least_angstrom": 2.74, "mean_angstrom": 3.2, "film_atoms": 15, "film_atoms_near_the_least": 4, "near_means_within_angstrom": 0.35}, "Ti–O": {"least_angstrom": 2.11, "mean_angstrom": 2.48, "film_atoms": 15, "film_atoms_near_the_least": 9, "near_means_within_angstrom": 0.35}}, "in_the_top_angstrom_of_a_cell_of_the_bare_face": "1 In and 3 O", "area_angstrom2": 130.9, "film_principal_strains": [0.0078, -0.0302], "angle_as_laid_between_film_shortest_in_plane_bond_and_face_shortest_repeat_degrees": 4.3, "k_mesh": [3, 2, 1], "electron_barrier_with_HSE06_edges_eV": -1.37, "ceramic_HSE06_gap_on_its_mesh_eV": 2.8, "barrier_range_over_the_middle_atoms_eV": 0.9, "barrier_definition": "The bulk's HSE06 conduction edge, lined up on the electrostatic potential at the slab's middle atoms, less the slab's r²SCAN+rVV10 Fermi level. The range is the span of those atoms' line-ups. That span is between single sites of a thin, relaxed slab, and isn't the mean's error. In 173 test designs the innermost atoms alone moved the mean by at most about 0.25 eV.", "bulk_HSE06_and_r2SCAN_edges_seconds_on_16_CPUs": 55, "structure_relaxed_by_PET_MAD": {"cell_angstrom": [[8.246, 4.761, 0.0], [-2.749, 14.282, 0.0], [0.0, 0.0, 27.33]], "elements": ["In", "In", "In", "In", "In", "O", "O", "O", "O", "O", "O", "O", "O", "O", "O", "O", "O", "O", "O", "O", "In", "In", "In", "In", "In", "In", "In", "In", "In", "In", "O", "O", "O", "O", "O", "O", "O", "O", "O", "O", "O", "O", "O", "O", "O", "In", "In", "In", "In", "In", "In", "In", "In", "In", "In", "O", "O", "O", "O", "O", "O", "O", "O", "O", "O", "O", "O", "O", "O", "O", "In", "In", "In", "In", "In", "In", "In", "In", "In", "In", "O", "O", "O", "O", "O", "O", "O", "O", "O", "O", "O", "O", "O", "O", "O", "In", "In", "In", "In", "In", "Ti", "Ti", "Ti", "Ti", "Ti", "Ti", "Ti", "Ti", "Ti", "Ti", "Ti", "Ti", "Ti", "Ti", "Ti", "N", "N", "N", "N", "N", "N", "N", "N", "N", "N", "N", "N", "N", "N", "N", "Ti", "Ti", "Ti", "Ti", "Ti", "Ti", "Ti", "Ti", "Ti", "Ti", "Ti", "Ti", "Ti", "Ti", "Ti", "N", "N", "N", "N", "N", "N", "N", "N", "N", "N", "N", "N", "N", "N", "N", "Ti", "Ti", "Ti", "Ti", "Ti", "Ti", "Ti", "Ti", "Ti", "Ti", "Ti", "Ti", "Ti", "Ti", "Ti", "N", "N", "N", "N", "N", "N", "N", "N", "N", "N", "N", "N", "N", "N", "N", "Ti", "Ti", "Ti", "Ti", "Ti", "Ti", "Ti", "Ti", "Ti", "Ti", "Ti", "Ti", "Ti", "Ti", "Ti", "N", "N", "N", "N", "N", "N", "N", "N", "N", "N", "N", "N", "N", "N", "N"], "positions_angstrom": [[2.747, 11.11, 5.5], [5.496, 15.871, 5.5], [2.747, 1.589, 5.5], [5.496, 6.35, 5.5], [-0.002, 6.35, 5.5], [6.266, 11.215, 5.641], [0.769, 11.215, 5.641], [3.518, 15.975, 5.641], [0.769, 1.693, 5.641], [3.518, 6.454, 5.641], [6.395, 14.105, 5.643], [0.897, 14.105, 5.643], [6.395, 4.583, 5.643], [0.897, 4.583, 5.643], [3.646, 9.344, 5.643], [3.828, 12.77, 5.644], [-1.669, 12.77, 5.644], [3.828, 3.248, 5.644], [6.577, 8.009, 5.644], [1.08, 8.009, 5.644], [-0.0, 9.523, 6.588], [2.748, 14.283, 6.588], [8.245, 4.762, 6.588], [2.748, 4.762, 6.588], [5.497, 9.523, 6.588], [5.497, 12.696, 7.047], [-0.0, 12.696, 7.047], [5.497, 3.174, 7.047], [-0.0, 3.174, 7.047], [2.749, 7.935, 7.047], [4.664, 10.962, 8.082], [-0.834, 10.962, 8.082], [1.915, 15.723, 8.082], [7.412, 6.201, 8.082], [1.915, 6.201, 8.082], [1.918, 12.838, 8.079], [4.667, 17.598, 8.079], [1.918, 3.316, 8.079], [4.667, 8.077, 8.079], [-0.83, 8.077, 8.079], [4.413, 14.285, 8.082], [-1.084, 14.285, 8.082], [4.413, 4.764, 8.082], [7.161, 9.524, 8.082], [1.664, 9.524, 8.082], [2.749, 11.108, 8.978], [5.497, 15.869, 8.978], [2.749, 1.587, 8.978], [5.497, 6.348, 8.978], [-0.0, 6.348, 8.978], [-0.056, 9.578, 9.566], [2.802, 14.253, 9.562], [0.066, -0.031, 9.588], [2.726, 4.697, 9.568], [5.515, 9.504, 9.579], [3.844, 9.426, 10.955], [6.296, 14.391, 10.571], [1.234, 14.376, 11.0], [6.388, 4.918, 10.416], [0.739, 4.979, 10.514], [3.553, 12.457, 10.639], [-1.73, 12.591, 10.622], [3.656, 2.957, 10.454], [6.31, 7.769, 10.588], [0.58, 8.016, 10.821], [1.206, 11.019, 10.62], [3.898, 15.801, 10.554], [1.241, 1.488, 10.592], [3.701, 6.197, 10.692], [6.471, 11.106, 10.608], [5.385, 12.709, 11.646], [0.145, 12.645, 11.693], [2.878, 17.442, 11.402], [0.074, 3.158, 11.428], [2.555, 7.758, 11.433], [2.738, 11.018, 12.158], [5.649, 15.827, 12.056], [0.087, 16.115, 12.116], [5.773, 6.226, 12.025], [-0.428, 6.046, 12.203], [4.588, 14.306, 13.055], [-0.346, 14.326, 13.2], [4.862, 4.547, 12.732], [-1.272, 4.363, 13.147], [2.214, 9.15, 13.111], [4.505, 11.076, 13.284], [-0.63, 11.04, 12.914], [1.924, 16.328, 13.159], [7.683, 6.468, 12.813], [1.404, 6.542, 12.957], [-1.378, 7.79, 13.155], [1.846, 12.539, 13.274], [4.619, 17.472, 12.748], [1.745, 3.473, 12.739], [4.302, 7.119, 13.249], [0.149, 9.106, 12.859], [2.558, 14.414, 12.849], [-2.394, 14.232, 13.12], [2.95, 5.169, 12.934], [4.92, 9.084, 12.944], [4.555, 6.696, 15.455], [2.528, 4.38, 15.68], [0.508, 2.239, 15.571], [6.674, 4.726, 15.624], [4.417, 10.864, 15.42], [2.362, 8.629, 15.435], [0.43, 6.351, 15.561], [6.688, 8.918, 15.451], [4.251, 14.869, 15.518], [2.114, 12.642, 15.445], [0.115, 10.521, 15.618], [6.433, 12.97, 15.448], [4.735, 2.497, 15.35], [-0.06, 14.563, 15.443], [6.166, 17.084, 15.647], [4.625, 4.586, 15.459], [2.618, 2.349, 15.438], [0.552, 0.126, 15.386], [4.076, 16.946, 15.472], [4.505, 8.785, 15.37], [2.486, 6.496, 15.478], [0.48, 4.29, 15.467], [6.652, 6.819, 15.46], [4.296, 12.846, 15.483], [2.261, 10.648, 15.476], [0.285, 8.443, 15.361], [6.536, 10.95, 15.476], [2.084, 14.704, 15.37], [0.02, 12.523, 15.508], [6.297, 15.063, 15.465], [6.639, 6.835, 17.588], [4.638, 4.589, 17.599], [2.646, 2.334, 17.597], [0.613, 0.152, 17.595], [6.49, 10.945, 17.591], [4.48, 8.743, 17.556], [2.482, 6.527, 17.594], [0.421, 4.28, 17.615], [6.28, 15.038, 17.614], [4.284, 12.836, 17.596], [2.285, 10.631, 17.596], [0.273, 8.409, 17.574], [4.051, 16.94, 17.607], [2.069, 14.737, 17.554], [0.073, 12.548, 17.623], [4.563, 6.67, 17.555], [2.54, 4.428, 17.632], [0.52, 2.209, 17.574], [6.746, 4.746, 17.597], [4.388, 10.79, 17.552], [2.375, 8.578, 17.538], [0.364, 6.347, 17.578], [6.581, 8.888, 17.554], [4.18, 14.891, 17.568], [2.175, 12.684, 17.558], [0.158, 10.47, 17.601], [6.405, 12.996, 17.546], [4.727, 2.514, 17.527], [-0.033, 14.583, 17.554], [6.188, 17.122, 17.613], [4.559, 6.657, 19.717], [2.543, 4.435, 19.717], [0.528, 2.213, 19.717], [6.758, 4.752, 19.717], [4.376, 10.783, 19.717], [2.36, 8.561, 19.717], [0.344, 6.339, 19.717], [6.575, 8.878, 19.717], [4.192, 14.909, 19.717], [2.177, 12.687, 19.717], [0.161, 10.465, 19.717], [6.391, 13.004, 19.717], [4.742, 2.531, 19.717], [-0.022, 14.591, 19.717], [6.208, 17.13, 19.717], [4.651, 4.594, 19.717], [2.635, 2.372, 19.717], [0.619, 0.15, 19.717], [4.101, 16.972, 19.717], [4.467, 8.72, 19.717], [2.452, 6.498, 19.717], [0.436, 4.276, 19.717], [6.666, 6.816, 19.717], [4.284, 12.846, 19.717], [2.268, 10.624, 19.717], [0.253, 8.402, 19.717], [6.483, 10.942, 19.717], [2.085, 14.75, 19.717], [0.07, 12.528, 19.717], [6.3, 15.068, 19.717], [6.666, 6.816, 21.83], [4.651, 4.594, 21.83], [2.635, 2.372, 21.83], [0.619, 0.15, 21.83], [6.483, 10.942, 21.83], [4.467, 8.72, 21.83], [2.452, 6.498, 21.83], [0.436, 4.276, 21.83], [6.3, 15.068, 21.83], [4.284, 12.846, 21.83], [2.268, 10.624, 21.83], [0.253, 8.402, 21.83], [4.101, 16.972, 21.83], [2.085, 14.75, 21.83], [0.07, 12.528, 21.83], [4.559, 6.657, 21.83], [2.543, 4.435, 21.83], [0.528, 2.213, 21.83], [6.758, 4.752, 21.83], [4.376, 10.783, 21.83], [2.36, 8.561, 21.83], [0.344, 6.339, 21.83], [6.575, 8.878, 21.83], [4.192, 14.909, 21.83], [2.177, 12.687, 21.83], [0.161, 10.465, 21.83], [6.391, 13.004, 21.83], [4.742, 2.531, 21.83], [-0.022, 14.591, 21.83], [6.208, 17.13, 21.83]]}, "structure_relaxed_by_DFT": {"cell_angstrom": [[8.246, 4.761, 0.0], [-2.749, 14.282, 0.0], [0.0, 0.0, 27.33]], "elements": ["In", "In", "In", "In", "In", "O", "O", "O", "O", "O", "O", "O", "O", "O", "O", "O", "O", "O", "O", "O", "In", "In", "In", "In", "In", "In", "In", "In", "In", "In", "O", "O", "O", "O", "O", "O", "O", "O", "O", "O", "O", "O", "O", "O", "O", "In", "In", "In", "In", "In", "In", "In", "In", "In", "In", "O", "O", "O", "O", "O", "O", "O", "O", "O", "O", "O", "O", "O", "O", "O", "In", "In", "In", "In", "In", "In", "In", "In", "In", "In", "O", "O", "O", "O", "O", "O", "O", "O", "O", "O", "O", "O", "O", "O", "O", "In", "In", "In", "In", "In", "Ti", "Ti", "Ti", "Ti", "Ti", "Ti", "Ti", "Ti", "Ti", "Ti", "Ti", "Ti", "Ti", "Ti", "Ti", "N", "N", "N", "N", "N", "N", "N", "N", "N", "N", "N", "N", "N", "N", "N", "Ti", "Ti", "Ti", "Ti", "Ti", "Ti", "Ti", "Ti", "Ti", "Ti", "Ti", "Ti", "Ti", "Ti", "Ti", "N", "N", "N", "N", "N", "N", "N", "N", "N", "N", "N", "N", "N", "N", "N", "Ti", "Ti", "Ti", "Ti", "Ti", "Ti", "Ti", "Ti", "Ti", "Ti", "Ti", "Ti", "Ti", "Ti", "Ti", "N", "N", "N", "N", "N", "N", "N", "N", "N", "N", "N", "N", "N", "N", "N", "Ti", "Ti", "Ti", "Ti", "Ti", "Ti", "Ti", "Ti", "Ti", "Ti", "Ti", "Ti", "Ti", "Ti", "Ti", "N", "N", "N", "N", "N", "N", "N", "N", "N", "N", "N", "N", "N", "N", "N"], "positions_angstrom": [[2.747, 11.11, 5.5], [5.496, 15.871, 5.5], [2.747, 1.589, 5.5], [5.496, 6.35, 5.5], [-0.002, 6.35, 5.5], [6.266, 11.215, 5.641], [0.769, 11.215, 5.641], [3.518, 15.975, 5.641], [0.769, 1.693, 5.641], [3.518, 6.454, 5.641], [6.395, 14.105, 5.643], [0.897, 14.105, 5.643], [6.395, 4.583, 5.643], [0.897, 4.583, 5.643], [3.646, 9.344, 5.643], [3.828, 12.77, 5.644], [-1.669, 12.77, 5.644], [3.828, 3.248, 5.644], [6.577, 8.009, 5.644], [1.08, 8.009, 5.644], [-0.0, 9.523, 6.588], [2.748, 14.283, 6.588], [8.245, 4.762, 6.588], [2.748, 4.762, 6.588], [5.497, 9.523, 6.588], [5.497, 12.696, 7.047], [-0.0, 12.696, 7.047], [5.497, 3.174, 7.047], [-0.0, 3.174, 7.047], [2.749, 7.935, 7.047], [4.664, 10.962, 8.082], [-0.834, 10.962, 8.082], [1.915, 15.723, 8.082], [7.412, 6.201, 8.082], [1.915, 6.201, 8.082], [1.918, 12.838, 8.079], [4.667, 17.598, 8.079], [1.918, 3.316, 8.079], [4.667, 8.077, 8.079], [-0.83, 8.077, 8.079], [4.413, 14.285, 8.082], [-1.084, 14.285, 8.082], [4.413, 4.764, 8.082], [7.161, 9.524, 8.082], [1.664, 9.524, 8.082], [2.749, 11.108, 8.978], [5.497, 15.869, 8.978], [2.749, 1.587, 8.978], [5.497, 6.348, 8.978], [0.0, 6.348, 8.978], [-0.057, 9.573, 9.576], [2.798, 14.257, 9.562], [0.079, -0.038, 9.593], [2.728, 4.704, 9.587], [5.509, 9.505, 9.581], [3.818, 9.443, 10.922], [6.304, 14.392, 10.605], [1.216, 14.388, 10.98], [6.414, 4.931, 10.41], [0.745, 4.992, 10.523], [3.534, 12.488, 10.657], [-1.73, 12.576, 10.624], [3.671, 2.961, 10.436], [6.324, 7.782, 10.592], [0.59, 7.992, 10.809], [1.187, 11.026, 10.61], [3.903, 15.786, 10.576], [1.237, 1.484, 10.604], [3.73, 6.23, 10.634], [6.451, 11.115, 10.604], [5.362, 12.718, 11.659], [0.145, 12.642, 11.71], [2.905, 17.457, 11.399], [0.081, 3.16, 11.442], [2.566, 7.743, 11.439], [2.714, 11.01, 12.146], [5.682, 15.83, 12.101], [0.106, 16.167, 12.118], [5.795, 6.238, 12.032], [-0.463, 6.041, 12.197], [4.564, 14.37, 13.141], [-0.272, 14.384, 13.227], [4.859, 4.567, 12.688], [-1.3, 4.365, 13.177], [2.252, 9.139, 13.124], [4.493, 11.102, 13.256], [-0.584, 11.015, 12.996], [1.946, 16.353, 13.165], [7.696, 6.489, 12.88], [1.302, 6.563, 13.057], [-1.419, 7.804, 13.168], [1.863, 12.553, 13.266], [4.631, 17.48, 12.777], [1.733, 3.49, 12.763], [4.285, 7.132, 13.212], [0.17, 9.057, 12.834], [2.552, 14.429, 12.781], [-2.328, 14.244, 13.009], [2.939, 5.201, 12.992], [4.902, 9.103, 12.903], [4.542, 6.725, 15.374], [2.528, 4.36, 15.57], [0.489, 2.231, 15.445], [6.656, 4.734, 15.507], [4.412, 10.88, 15.354], [2.358, 8.643, 15.364], [0.458, 6.376, 15.422], [6.691, 8.932, 15.351], [4.26, 14.864, 15.388], [2.101, 12.653, 15.367], [0.096, 10.533, 15.478], [6.448, 12.98, 15.348], [4.749, 2.498, 15.236], [-0.055, 14.582, 15.37], [6.163, 17.107, 15.537], [4.634, 4.578, 15.43], [2.625, 2.35, 15.407], [0.552, 0.138, 15.321], [4.069, 16.949, 15.44], [4.503, 8.799, 15.32], [2.491, 6.535, 15.471], [0.479, 4.296, 15.426], [6.639, 6.836, 15.424], [4.29, 12.852, 15.455], [2.265, 10.665, 15.443], [0.285, 8.449, 15.304], [6.526, 10.961, 15.447], [2.088, 14.711, 15.334], [0.024, 12.538, 15.471], [6.29, 15.066, 15.417], [6.641, 6.842, 17.517], [4.641, 4.596, 17.509], [2.654, 2.344, 17.536], [0.609, 0.164, 17.489], [6.496, 10.96, 17.515], [4.486, 8.755, 17.468], [2.48, 6.531, 17.522], [0.423, 4.288, 17.53], [6.284, 15.055, 17.53], [4.287, 12.852, 17.52], [2.284, 10.644, 17.524], [0.27, 8.424, 17.478], [4.053, 16.95, 17.532], [2.078, 14.749, 17.475], [0.071, 12.553, 17.544], [4.56, 6.678, 17.495], [2.544, 4.441, 17.554], [0.52, 2.222, 17.498], [6.746, 4.758, 17.516], [4.389, 10.803, 17.495], [2.373, 8.59, 17.488], [0.367, 6.359, 17.497], [6.582, 8.901, 17.492], [4.185, 14.904, 17.5], [2.174, 12.697, 17.499], [0.157, 10.482, 17.518], [6.406, 13.01, 17.485], [4.73, 2.525, 17.475], [-0.033, 14.592, 17.498], [6.187, 17.134, 17.531], [4.56, 6.668, 19.652], [2.544, 4.446, 19.652], [0.529, 2.224, 19.652], [6.759, 4.764, 19.652], [4.377, 10.794, 19.652], [2.361, 8.572, 19.652], [0.346, 6.35, 19.652], [6.576, 8.89, 19.652], [4.194, 14.92, 19.652], [2.178, 12.698, 19.652], [0.162, 10.476, 19.652], [6.393, 13.016, 19.652], [4.743, 2.542, 19.652], [-0.021, 14.602, 19.652], [6.209, 17.142, 19.652], [4.652, 4.605, 19.652], [2.636, 2.383, 19.652], [0.62, 0.162, 19.652], [4.102, 16.983, 19.652], [4.469, 8.731, 19.652], [2.453, 6.509, 19.652], [0.437, 4.288, 19.652], [6.668, 6.827, 19.652], [4.285, 12.857, 19.652], [2.27, 10.635, 19.652], [0.254, 8.414, 19.652], [6.484, 10.953, 19.652], [2.086, 14.761, 19.652], [0.071, 12.54, 19.652], [6.301, 15.079, 19.652], [6.668, 6.827, 21.765], [4.652, 4.605, 21.765], [2.636, 2.383, 21.765], [0.62, 0.162, 21.765], [6.484, 10.953, 21.765], [4.468, 8.731, 21.765], [2.453, 6.509, 21.765], [0.437, 4.288, 21.765], [6.301, 15.079, 21.765], [4.285, 12.857, 21.765], [2.27, 10.635, 21.765], [0.254, 8.414, 21.765], [4.102, 16.983, 21.765], [2.086, 14.761, 21.765], [0.071, 12.54, 21.765], [4.56, 6.668, 21.765], [2.544, 4.446, 21.765], [0.529, 2.224, 21.765], [6.759, 4.764, 21.765], [4.377, 10.794, 21.765], [2.361, 8.572, 21.765], [0.346, 6.35, 21.765], [6.576, 8.89, 21.765], [4.194, 14.92, 21.765], [2.178, 12.698, 21.765], [0.162, 10.476, 21.765], [6.393, 13.016, 21.765], [4.743, 2.542, 21.765], [-0.021, 14.602, 21.765], [6.209, 17.142, 21.765]]}, "notes_on_the_results": {"known_limit": "The size of a negative barrier is unsure. Such a value says only that this method finds no barrier, with r²SCAN+rVV10's Fermi level above even HSE06's bulk conduction edge. Electrons can then enter the ceramic and bend its bands over 1 to 3 nm, so the value depends on the depth at which it's read, which here is the middle of a thin slab. On TiO₂ and titanates, and less so on NaTaO₃ and WO₃, a negative value may come more from the line-up than from bending, as it depends on which atoms place the edge. Which atoms place the edge correctly wasn't established."}, "run_times": ["search of a film's placings with PET-MAD (220 atoms): 294 s on 16 vCPUs (AMD EPYC).", "r²SCAN+rVV10 relaxation of a slab, 5 runs (100 to 220 atoms): 69 to 694 s each on 16 vCPUs (AMD EPYC, Intel Xeon).", "r²SCAN+rVV10 levels of a slab (220 atoms): 121 s on 16 vCPUs (AMD EPYC)."]}